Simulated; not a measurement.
{"formula": "TlDySe2", "space_group": "R-3m", "property": "point defect", "of": {"defect": "interstitial H"}, "method": {"name": "r²SCAN+rVV10 supercell at one k-point, searched from several starting structures in PBEsol, corrected for its size, and set against HSE06's band edges", "program": "VASP 6.6.1, with our DFT code for the band edges and the permittivity, and pydefect 0.10.1 for the correction", "known_error": "Hydrogen's levels were 0.07 eV from measured ones on average in eight semiconductors; formation energies were 0.5 eV off for Schottky and Frenkel pairs, nearly all in halides, and a like calculation of neutral oxygen vacancies was 0.8 eV off."}, "notes": ["Charges from +1 to −1 were calculated, in a supercell of 48 atoms whose images lie 11.5 Å apart. There, at one mean-value k-point, away from Γ, VASP relaxed ten defect structures with PBEsol, and then, with r²SCAN+rVV10, the best at each charge that the defect held. A relaxation stops, often at its first step in the second functional, once it is predicted to gain under 4 meV more in the first or 8 meV in the second, and that gain is counted. One that runs out of steps may have up to 50 meV left. The size correction (after Kumagai and Oba) uses a static permittivity of 19 to 25 by axis.", "H₂ is taken as no richer than at 1000 K and 1 bar, and all else is at 0 K.", "Only its likeliest places were calculated, so a lower one may have been missed. Only the nearest neighbours are listed, so longer bonds may be left out.", "The remaining notes are on the crystal's structure and ground state.", "Dy is calculated as trivalent, with its 4f electrons held in the core, so their moment and levels are left out. Its PAW file is pslibrary's, regenerated with an added f projector that was set by agreement with VASP.", "The gap in r²SCAN+rVV10 is typically 20 to 30% too narrow, by our tests.", "The ground state's values with spin–orbit coupling are our DFT code's without it, plus the changes that VASP finds in r²SCAN, since our DFT code can't add it with our PAW files that hold 4f electrons in the core."], "values": {"host_band_gap_eV": 1.7, "stable_charges": [1, -1], "transition_levels": [{"charges": "+1/-1", "above_valence_band_eV": 0.25, "below_conduction_band_eV": 1.45}], "formation_energy_with_fermi_level_at_valence_band_top_eV": {"+1": 1.74, "-1": 2.25}, "formation_energy_with_fermi_level_in_mid_gap_eV": 1.4, "growth_for_these_energies": {"favours_the_defect": "most", "chemical_potentials_from_elements_at_0_K_eV": {"H": -0.71}, "in_equilibrium_with": ["H₂ gas at 1000 K and 1 bar"]}}, "structure": {"cell": {"a": 4.127, "c": 23.085}, "sites": [["Tl", "3a", 0, 0, 0], ["Dy", "3b", 0, 0, 0.5], ["Se", "6c", 0, 0, 0.2353]], "relaxed_in": "r²SCAN+rVV10", "starting_structure": "a calculated one from the Materials Project"}, "ground_state": {"method": "r²SCAN+rVV10", "program": "our DFT code", "energy_above_hull_meV_per_atom": 0, "magnetic_order_without_4f_moments": "none"}, "notes_on_the_results": {"notes": ["Aligned by the mean electrostatic potential, HSE06's valence-band top lies 0.10 eV below r²SCAN+rVV10's, and its conduction-band bottom 0.16 eV above r²SCAN+rVV10's, whose gap is 1.44 eV with the supercell's settings. These values leave out spin–orbit coupling, which narrows the ground state's gap by 0.09 eV. The 4f electrons of Dy are held in the core, so any band edge, level or trapping that they would bring is left out. Unless it is said below, a deep level stays put while those edges move, so its depth changes by that edge's shift.", "The level (+1/−1) takes more than one electron at once (negative U), and there the charge 0 lies 0.24 eV higher by a hydrogen-like estimate.", "At a charge of +1, it has 1 Se at 1.49 Å. At a charge of −1, it has 3 Dy at 2.22 Å and 1 Se at 2.55 Å."]}, "run_times": {"this_property": ["Our DFT code, r²SCAN single point, 2 runs (4 atoms): 5 s (100 k-points) and 6 s (392 k-points) on 4 vCPUs (AMD EPYC).", "Our DFT code, r²SCAN single point with band energies, 4 runs (4 atoms): from 5 s (100 k-points, bands at 26 k-points) to 7 s (196 k-points, bands at 4 k-points) on 4 vCPUs, summing to 23 s.", "Our DFT code, HSE06 single point with band energies (4 atoms, 196 k-points, bands at 3 k-points): 51 s on 16 vCPUs (Intel Xeon).", "Our DFT code, r²SCAN DFPT Γ-point phonons, permittivity and Born charges with their ground state (4 atoms, 196 k-points, 256-point k-mesh for the field's response in a reduced basis, 2,376-point k-mesh for the sum of the electric susceptibility): 2.6 min on 16 vCPUs (Intel Xeon).", "pydefect, finite-size charge corrections, 15 runs: 2 to 3 s each on 4 vCPUs, summing to 33 s.", "Its runs, timed or not, include those on the perfect crystal, and any on an element, but not those behind its hull of competing phases."]}}